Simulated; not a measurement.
{"formula": "ZnBeCr4S8", "space_group": "F-43m", "property": "effective masses", "method": {"name": "r²SCAN without spin–orbit coupling or phonons, as the bare bands' conductivity masses, averaged over each edge's carriers at 300 K", "program": "The DFT code and BoltzTraP2 26.3.1", "known_error": "We have no test on magnets, whose masses depend strongly on the functional."}, "notes": ["The distance to the next band is the least at one k-point, among the states within 0.1 eV of the edge.", "The masses are averaged over magnetic domains.", "Spin–orbit coupling splits a degenerate valence top, and in our tests on nine cubic crystals made the holes' density-of-states mass 1.8 times lighter.", "The moments are held in their order, which a real crystal may have lost at 300 K. Another order, even of nearly the same energy, can halve or double a heavy mass.", "The remaining notes are on the crystal's structure and ground state.", "r²SCAN can choose the wrong magnetic order, or give one to a crystal that really has none."], "caution": "The crystal's structure or ground state is in some doubt; see the notes after the results.", "structure": {"cell": {"a": 9.84}, "sites": [["Zn", "4a", 0, 0, 0], ["Be", "4c", 0.25, 0.25, 0.25], ["Cr", "16e", 0.6233, 0.6233, 0.6233], ["S", "16e", 0.3774, 0.3774, 0.3774], ["S", "16e", 0.8651, 0.8651, 0.8651]], "relaxed_in": "r²SCAN", "starting_structure": "a calculated one, made by putting other elements into a structure from the Materials Project or the Crystallography Open Database and relaxing it with the learned potential PET-OMat"}, "values": {"electron_mass_mₑ": 1.0, "electron_density_of_states_mass_mₑ": 1.2, "effective_density_of_conduction_states_at_300_K_per_cm3": 3.4e+19, "distance_to_the_next_conduction_band_of_its_spin_eV": 0.02, "hole_mass_mₑ": 1.5, "hole_density_of_states_mass_mₑ": 2.6, "effective_density_of_valence_states_at_300_K_per_cm3": 1.1e+20, "distance_to_the_next_valence_band_of_its_spin_eV": 0.0}, "ground_state": {"method": "r²SCAN", "program": "dft", "energy_above_hull_meV_per_atom": 4, "magnetic_order": "antiferromagnetic"}, "notes_on_the_results": {"notes": ["Two bands of one spin meet at the valence top, to within 5 meV.", "The magnetic cell is twice as large as the crystal's primitive cell. That folds the bands, so the next band can be the same one, brought from another wavevector.", "The remaining notes are on the crystal's structure and ground state.", "In its magnetic order, a distortion strains the crystal by up to 0.3% and shifts atoms by up to 0.01 Å, which is averaged out in the structure that is given.", "Without a U, the gap in r²SCAN of a compound with moments on an open d shell can be several times too narrow."]}, "run_times": {"this_property": ["r²SCAN single point with band energies, 6 runs (28 atoms, 96 k-points, spin-polarised): from 36 s (bands at 20 k-points) to 3.7 min (bands at 320 k-points) on 16 vCPUs (Intel Xeon), summing to 12 min.", "BoltzTraP2, band interpolation and Boltzmann transport (28 atoms, 20 bands, 417 irreducible k-points): 8 s on 4 vCPUs (AMD EPYC).", "Together these used 3.1 vCPU-hours."]}}